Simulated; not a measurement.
{"formula": "SeI2", "space_group": "Fd-3m", "property": "Bader charges", "method": {"name": "r²SCAN+rVV10, with Bader's analysis of the density", "program": "our DFT code", "known_error": "In our tests on over 100 crystals, our DFT code's and VASP's mean charges of an element differed by 0.01 e in the median, and by about 0.3 e at most, in perchlorates, where our DFT code's match a calculation with all the electrons."}, "notes": ["A Bader charge is not an oxidation state: in a salt it's usually smaller, and in an alloy it also counts how the atoms share the space.", "Our own script averages the atoms' charges, and gives any maximum of the density on a bond between two like atoms of a non-metal or metalloid to those atoms.", "The values leave out spin–orbit coupling."], "caution": "The crystal's structure or ground state is in some doubt; see the notes after the results.", "structure": {"origin_choice": 2, "cell": {"a": 12.697}, "sites": [["Se", "8a", 0.125, 0.125, 0.125], ["I", "16c", 0, 0, 0]], "relaxed_in": "r²SCAN+rVV10", "starting_structure": "a calculated one from the Open Quantum Materials Database"}, "values": {"mean_charges_e": {"Se": -0.14, "I": 0.07}, "mean_basin_volumes_Å3": {"Se": 28.6, "I": 47.7}}, "ground_state": {"method": "r²SCAN+rVV10", "program": "our DFT code", "energy_above_hull_meV_per_atom": 163, "magnetic_order": "none"}, "notes_on_the_results": {"notes": ["The basins leave out 52% of the cell, where the density is under 0.001 electrons per bohr³.", "The remaining notes are on the crystal's structure and ground state.", "Another structure of this formula, one from the Materials Project in space group P4_2/mnm, whose strongest bonds, judged by their lengths, form chains, lies 33 meV per atom below the crystal.", "In r²SCAN+rVV10, a gap as narrow as this crystal's is often half the real one, or less."]}, "run_times": {"this_property": ["Our DFT code, r²SCAN+rVV10 single point with Bader charges (6 atoms, 5×5×5 k-mesh): 26 s on 4 vCPUs (Intel Xeon)."]}}